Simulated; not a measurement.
{"formula": "Fe3AlSi2", "space_group": "P4/mmm", "property": "phonon-limited electrical resistivity", "method": {"name": "Harmonic phonons and their coupling to the electrons by linear response in r²SCAN, without spin–orbit coupling, and then the Boltzmann equation, whose result our own script scales to the converged plasma energy", "program": "dft", "known_error": "In our tests it gave 0.35 to 1.6 times the measured resistivities of 37 compounds, and typically 0.85 times."}, "notes": ["The mesh of phonons stands for a supercell 12 Å wide. The electrons' smearing of 0.4 eV, with which the phonons were calculated, can hide a weak charge-density wave. For the sums over the Fermi surface, the phonons and their coupling were interpolated onto a much denser mesh.", "The resistivity that is given without an axis is the inverse of the conductivity's mean over directions, the mean free path is a mean too, and the plasma energy a root mean square.", "The mean free path isn't scaled to the converged plasma energy, and its convergence with the mesh for the Fermi surface wasn't checked. With an eighth of the points on the mesh for the Fermi surface, the resistivity comes out within 1%, and the wire's differs by under 1%. The full mesh's density of states is within 3% of the converged one. The phonons' own mesh wasn't refined. At q = (0, 0, 0.5), q = (0.5, 0, 0), q = (0.5, 0, 0.5) and q = (0.5, 0.5, 0) in the reciprocal axes of the cell that is given, where a distortion would double the primitive cell, the phonons are merely interpolated, so an instability there could be missed.", "Spin fluctuations are left out, and if they are strong here they would add to the resistivity.", "In our tests on 20 superconductors, λ in r²SCAN was typically 1.5 times the value inferred from experiment.", "The remaining notes are on the crystal's structure and ground state.", "r²SCAN puts the magnetic metals Cr, Fe and Co too low in energy beside many of their compounds, so one that has been made can seem unstable, most of all where that element is among its competing phases."], "structure": {"cell": {"a": 2.758, "c": 8.311}, "sites": [["Fe", "1a", 0, 0, 0], ["Fe", "2g", 0, 0, 0.32], ["Al", "1d", 0.5, 0.5, 0.5], ["Si", "2h", 0.5, 0.5, 0.1671]], "relaxed_in": "r²SCAN", "starting_structure": "a calculated one from the Open Quantum Materials Database"}, "values": {"resistivity_300K_microohm_cm": 8.5, "resistivity_by_axis_300K_microohm_cm": {"a": 8.2, "c": 9.0}, "resistivity_rise_300K_percent_per_K": 0.42, "resistivity_77K_microohm_cm": 0.52, "resistivity_of_8nm_wire_along_best_of_three_axes_300K_microohm_cm": 18, "current_weighted_mean_free_path_300K_nm": 16, "drude_lifetime_300K_fs": 24, "electronic_thermal_conductivity_by_wiedemann_franz_300K_W_per_m_K": 87, "plasma_energy_eV": 4.9, "plasma_energy_by_axis_eV": {"a": 5.0, "c": 4.7}, "root_mean_square_fermi_speed_1e6_m_per_s": 0.41, "states_of_both_spins_at_fermi_level_per_eV_per_atom": 0.57, "electron_phonon_coupling_lambda": 0.2, "transport_electron_phonon_coupling": 0.23, "phonon_energy_below_which_half_of_the_transport_coupling_lies_meV": 32, "phonon_energy_below_which_half_of_the_resistivity_at_77K_lies_meV": 28}, "ground_state": {"method": "r²SCAN", "program": "dft", "energy_above_hull_meV_per_atom": 18, "magnetic_order": "none"}, "notes_on_the_results": {"notes": ["In μΩ cm, the resistivity is 1207 times the transport coupling, λ_tr, over the square of the plasma energy in eV, times 0.87 for how fully 300 K excites the phonons, and times 0.86 for the rest: the current favours the states that scatter least, and the bands change within kT of the Fermi level. The rise with temperature and the value at 77 K are by Ziman's formula, which at 77 K lay 10 to 80% above the full Boltzmann equation in our tests.", "The wire is a square one along a, the best of three directions at right angles, whose walls scatter every electron diffusely. Wires in other directions may differ: in our two tests on cubic metals, they gave up to 7% more in NiAl, and about twice as much in ReO₃."]}, "run_times": {"this_property": ["r²SCAN single point, 2 runs (6 atoms): 5 s (128 k-points) and 9 s (1,296 k-points) on 4 vCPUs (AMD EPYC).", "r²SCAN relaxation (6 atoms, 588 k-points, 4 steps): 12 s on 4 vCPUs (AMD EPYC).", "r²SCAN DFPT electron–phonon coupling with its ground state, Boltzmann resistivity and Eliashberg equations (6 atoms, 486 k-points, 18-point q-mesh, 18,000-point fine k- and q-mesh): 63 min on 32 vCPUs (AMD EPYC).", "Together these used 33 vCPU-hours."]}}